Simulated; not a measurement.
{"formula": "Sr2Zn2O2TeSe", "space_group": "P3m1", "property": "piezoelectric response", "method": {"name": "r²SCAN, from the Berry phases and stresses of strained cells, the Born charges and the vibrations at Γ, at 0 K", "program": "dft", "known_error": "In our tests of r²SCAN on three crystals like wurtzite, d₃₃ was 2 to 20% from the measured one, and a soft crystal's coefficients, or those whose electrons' and atoms' parts largely cancel, can be much further off."}, "notes": ["The coefficients are the independent ones of one domain, in Voigt's notation, with x along a and y in the plane of a and b. e is for a held strain, and d for a free crystal. Both change sign in the inverted crystal.", "The values leave out spin–orbit coupling.", "The remaining notes are on the crystal's structure and ground state.", "The gap of an oxide of Zn, Cd, In or tetravalent Sn in r²SCAN is often half the real one.", "With spin–orbit coupling a gap in r²SCAN is usually too narrow, so it needn't be nearer the real one than the gap without."], "structure": {"cell": {"a": 4.108, "c": 12.067}, "sites": [["Sr", "1a", 0, 0, 0], ["Sr", "1b", "1/3", "2/3", 0.4803], ["Zn", "1c", "2/3", "1/3", 0.2718], ["Zn", "1c", "2/3", "1/3", 0.7916], ["O", "1c", "2/3", "1/3", 0.4283], ["O", "1c", "2/3", "1/3", 0.9483], ["Te", "1a", 0, 0, 0.6977], ["Se", "1b", "1/3", "2/3", 0.198]], "relaxed_in": "r²SCAN", "starting_structure": "a calculated one from the Open Quantum Materials Database"}, "values": {"largest_longitudinal_e_C_per_m2": 0.44, "largest_longitudinal_d_pC_per_N": 6.4, "largest_shear_d_pC_per_N": 14.0, "size_of_hydrostatic_d_pC_per_N": 2.1, "largest_longitudinal_g_mV_m_per_N": 63.5, "largest_thickness_coupling_k2_percent": 2.0, "largest_shear_thickness_coupling_k2_percent": 5.0, "largest_clamped_film_e31f_C_per_m2": 0.42, "largest_harvesting_figure_GPa": 1.8, "e_C_per_m2": {"e15": -0.38, "e22": 0.08, "e31": -0.3, "e33": 0.08}, "d_pC_per_N": {"d15": -13.9, "d22": 1.0, "d31": -2.6, "d33": 3.1}, "elastic_constants_GPa": {"C11": 107, "C12": 47.5, "C13": 32.3, "C33": 80.7, "C44": 27.3, "C14": 1.5}}, "ground_state": {"method": "r²SCAN", "program": "dft", "energy_above_hull_meV_per_atom": 13, "magnetic_order": "none"}, "notes_on_the_results": {"notes": ["The longitudinal e is largest in size along (x, y, z) = (0.00, −0.85, 0.53), at −0.44 C/m². Of that, +0.14 comes from the electrons with the atoms held, and −0.58 from the atoms' shifts.", "A plate's most nearly longitudinal thickness vibration has a coupling k² of up to 2.0%, with the plate's normal along (x, y, z) = (0.00, −0.81, 0.59). Along it, the static permittivity with the cell held is 10.8, and the stiffness against stretching is 97 GPa. A shear thickness vibration's k² is up to 5.0%, with the normal along (x, y, z) = (0.00, 1.00, 0.03). Its motion is along (x, y, z) = (0.00, 0.00, 1.00), with an e of 0.38 C/m² in size and a stiffness at zero field of 27.4 GPa. The static permittivity along that normal is 11.4.", "In a film that its substrate holds in the plane, the transverse coefficient e₃₁,f, which is the charge on its faces for a stretch in the plane, is up to 0.42 C/m² in size, with the film's normal along (x, y, z) = (0.00, 0.83, 0.56). With that normal, e₃₁,f is +0.42 C/m² for a stretch along (x, y, z) = (0.00, −0.56, 0.83), against −0.08 for one across that. Of the +0.42, −0.26 comes from the electrons with the atoms held, and +0.68 from the atoms' shifts. The harvesting figure e₃₁,f²/ε is up to 1.8 GPa, with the normal along (x, y, z) = (0.00, 0.82, 0.57), where the film's relative permittivity is 11.0.", "In size, the largest longitudinal d is 6.4 pC/N, along (x, y, z) = (0.00, −0.86, 0.51). The largest voltage coefficient g of a plate with electrodes on its faces, which is d over the free crystal's permittivity, both along its normal, is 63.5 mV m/N, along (x, y, z) = (0.00, −0.85, 0.53). The largest shear coefficient of any cut is 14.0 pC/N in size, with the field along a, and the shear in a plane that contains the field. The hydrostatic coefficient, which is the polarisation that an equal pressure on all sides gives, is 2.1 pC/N in size. For a field along the polar axis, in whichever sense gives the larger result, the least of the three principal strain coefficients is −2.6 pC/N."]}, "run_times": {"this_property": ["r²SCAN DFPT Γ-point phonons, permittivity and Born charges with their ground state (8 atoms, 144 k-points, further k-points of its own for the field's response): 34 s on 16 vCPUs (AMD EPYC).", "r²SCAN single point with Berry-phase polarisation, 5 runs (8 atoms, 192 k-points): 21 to 36 s each on 4 vCPUs (Intel Xeon), summing to 2.7 min.", "Together these used 20 vCPU-minutes."]}}